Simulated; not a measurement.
{"formula": "OsSi4As4", "space_group": "P1", "property": "Mössbauer parameters", "of": {"nucleus": "189Os"}, "method": {"name": "r²SCAN", "program": "dft", "known_error": "These runs use's own PAW data, which differ from the ground state's."}, "notes": ["The parameters are for atoms at rest. Velocities are for the γ ray of 36.2 keV. The coupling is eQVzz, for the ground level's tabulated quadrupole moment Q of +860 mb (Stone, IAEA, INDC(NDS)-0833, 2021).", "The isomer shift is against a source of ¹⁸⁹Ir, from the density at the nucleus by a straight line that is fitted to the measured shifts of 5 sites. So few sites, none of them in an alloy, make the known error itself unsure, and three of them are complex ions, which we calculated in salts of our own choice. We haven't compared this nucleus's calculated couplings with measured ones.", "Spin–orbit coupling is left out, which can move the gradients at and beside Os. In our tests it moved some heavy elements' by next to nothing, and Bi's in Bi₂Se₃ by over half.", "The remaining notes are on the crystal's structure and ground state.", "The gap in r²SCAN is typically 20 to 30% too narrow, by our tests.", "With spin–orbit coupling a gap in r²SCAN is usually too narrow, so it needn't be nearer the real one than the gap without."], "structure": {"cell": {"a": 5.151, "b": 5.87, "c": 6.417, "alpha": 85.43, "beta": 68.35, "gamma": 70.55}, "sites": [["Os", "1a", 0, 0, 0], ["Si", "1a", 0.2392, 0.3604, 0.4368], ["Si", "1a", 0.3508, 0.6162, 0.8889], ["Si", "1a", 0.6836, 0.7941, 0.2245], ["Si", "1a", 0.8517, 0.9835, 0.7005], ["As", "1a", 0.1651, 0.0277, 0.3237], ["As", "1a", 0.3441, 0.2405, 0.7655], ["As", "1a", 0.6269, 0.4272, 0.1253], ["As", "1a", 0.7666, 0.6578, 0.5692]], "relaxed_in": "r²SCAN", "starting_structure": "a calculated one from the Alexandria database"}, "values": {"sites": {"Os": {"isomer_shift_mm_per_s": 0.29, "quadrupole_coupling_mm_per_s": -2.92, "Vzz_1e21_V_per_m2": -4.1, "asymmetry": 0.75, "Vzz_axis": "at 13° to its shortest bond (to Si)"}}}, "ground_state": {"method": "r²SCAN", "program": "dft", "energy_above_hull_meV_per_atom": 36, "magnetic_order": "none"}, "notes_on_the_results": {"notes": ["By Löwdin's projections in the DFT code, Os's d orbitals hold 7.32 electrons, and dxy + dx²−y² − (dxz + dyz)/2 − dz² is −0.03, with z along the axis of Vzz. These counts move charge from anions to cations, so they compare only between sites with like neighbours, and to about 0.03 electron. A positive imbalance makes Vzz more positive, but uneven p orbitals, which aren't counted, often outweigh it."]}, "run_times": {"this_property": ["r²SCAN single point with electric field gradients (9 atoms, 245 k-points): 53 s on 4 vCPUs (Intel Xeon).", "r²SCAN single point (9 atoms, 245 k-points): 21 s on 16 vCPUs (Intel Xeon).", "Together these used 9.1 vCPU-minutes."]}}